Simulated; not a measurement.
{"formula": "CoRu2O6", "space_group": "Cmmm", "property": "band gap", "method": {"name": "HSE06, without phonons or spin–orbit coupling", "program": "dft", "known_error": "In our tests on 44 magnetic insulators of 3d metals, HSE06 missed the measured gap, mostly an edge of absorption, by 0.7 eV on average, and was usually too wide."}, "notes": ["The least direct gap is taken within one spin.", "An atomic sphere holds only a third to three quarters of a 4d or 5d ion's spin.", "Coordinates of k are in the reciprocal axes of the conventional cell.", "The remaining notes are on the crystal's structure and ground state.", "r²SCAN+U can choose the wrong magnetic order, or give one to a crystal that really has none.", "With a U, an order of the d orbitals can distort a crystal far more than it really does."], "caution": "Some of these results are doubtful; see the notes after them.", "structure": {"cell": {"a": 6.42, "b": 6.423, "c": 9.083}, "sites": [["Co", "2a", 0, 0, 0], ["Co", "2c", 0.5, 0, 0.5], ["Ru", "4k", 0, 0, 0.331], ["Ru", "4l", 0, 0.5, 0.1692], ["O", "4g", 0.3104, 0, 0], ["O", "4j", 0, 0.1943, 0.5], ["O", "8n", 0, 0.203, 0.1761], ["O", "8o", 0.3002, 0, 0.3319]], "relaxed_in": "r²SCAN+U (U = 2.3 eV on Co)", "starting_structure": "a guess, made by putting other elements into another crystal's structure, and relaxing or resizing it with learned potentials"}, "values": {"band_gap_eV": 0.65, "gap_type": "between opposite spins", "valence_top_at": "zone-boundary point k = (0.5, 0.5, 0.5)", "conduction_bottom_at": "Γ", "least_direct_gap_eV": 0.94, "least_direct_gap_at": "zone-boundary point k = (0, 1, 0)", "sizes_of_the_largest_moments_within_atomic_spheres_μB": {"Co": 2.56, "Ru": 1.48, "O": 0.14}}, "ground_state": {"method": "r²SCAN+U", "program": "dft", "energy_above_hull_meV_per_atom": 14, "band_gap_eV": 0.0, "magnetic_order": "ferrimagnetic", "kind_of_order_is_decided_in_this_method": false}, "notes_on_the_results": {"notes": ["The valence top is in the majority spin, and the conduction bottom in the other.", "HSE06 can hold up moments and open a false gap in a compound of a 4d or 5d metal that is really a metal, as many ruthenates and molybdates are.", "The structure was relaxed as a metal's, since r²SCAN+U leaves it no gap.", "The remaining notes are on the crystal's structure and ground state.", "The crystal's structure is within 0.1 Å of space group P4_2/mnm.", "The crystal's relaxation began in space group P4_2/mnm with 18 atoms in the primitive cell, and didn't keep that symmetry.", "The crystal lies 14 meV per atom above another structure of this formula, one built by analogy with a form of CoTa₂O₆, in space group P4_2/mnm too, with much the same sites.", "The magnetic order is undecided, since the states that were compared may fill their orbitals differently.", "An earlier run with moments ended about 14 meV per atom below the ground state that is given, in a state of the electrons that the final runs didn't find again. So the crystal's energy is probably too high by about that, and the differences between its magnetic orders are in doubt.", "The crystal comes out as a metal with its U, which suits insulators: a U favours moments, and an order of charges or orbitals that would open a gap can be missed.", "The ground state leaves out spin–orbit coupling, which is strong on Ru, and can change or remove the moments, and with them the order and any gap."]}, "run_times": {"this_property": ["HSE06 single point with band energies, 3 runs (18 atoms, 72 k-points, spin-polarised): from 80 s (bands at 4 k-points) to 99 s (bands at 12 k-points) on 16 vCPUs (AMD EPYC), summing to 4.4 min.", "PBEsol+U single point, 6 runs (18 atoms, 16 k-points, spin-polarised): 9 to 12 s each on 4 vCPUs (AMD EPYC), summing to 66 s.", "PBEsol+U search for the lowest filling of the orbitals (18 atoms, 16 k-points, spin-polarised, light settings): 2.1 min on 4 vCPUs (AMD EPYC).", "Together these used 84 vCPU-minutes."]}}